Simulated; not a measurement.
{"formula": "CdZn2Se3", "space_group": "Cc", "property": "Seebeck coefficient against doping and temperature", "of": {"carriers": "electrons"}, "method": {"name": "Boltzmann equation at a constant relaxation time, on r²SCAN's bands with spin–orbit coupling and without rVV10", "program": "The DFT code and BoltzTraP2 26.3.1"}, "notes": ["BoltzTraP2 interpolated the bands from 210 k-points that symmetry leaves distinct, and misses further points near the edges by about 1 meV.", "Each mass is that of one parabolic band with as many electrons and the same conductivity or Seebeck coefficient.", "The values without an axis are for grains of all orientations side by side. In so low a symmetry the axes are the conductivity's principal ones, which are found anew at each doping and temperature.", "While one sign of carrier conducts, the coefficient depends on how the relaxation time changes with energy, and not on its length. The second set of values has scattering in proportion to the density of states, which in doped crystals missed measurements by more, nearly always falling short, and sometimes had the wrong sign.", "The highest power factor is sought among the dopings of 10¹⁷ to 10²¹ per cm³ that give the coefficient the carriers' own sign, and leave the Fermi level within 0.5 eV of the gap.", "Doping only moves the Fermi level in the static crystal's bands, which is crude at 10²¹ per cm³. Phonon drag and polarons are left out, and whether the crystal can be so doped or so heated isn't calculated.", "The remaining notes are on the crystal's structure and ground state.", "The gap in r²SCAN+rVV10 is typically 20 to 30% too narrow, by our tests."], "caution": "Some of these results are doubtful; see the notes after them.", "structure": {"cell": {"a": 7.084, "b": 12.316, "c": 7.061, "beta": 109.12}, "sites": [["Cd", "4a", 0, 0.0866, 0], ["Zn", "4a", 0.0004, 0.4169, 0.0027], ["Zn", "4a", 0.0014, 0.2546, 0.5036], ["Se", "4a", 0.1069, 0.4185, 0.37], ["Se", "4a", 0.1348, 0.2615, 0.8719], ["Se", "4a", 0.1373, 0.0938, 0.3931]], "relaxed_in": "r²SCAN+rVV10", "starting_structure": "a calculated one from the Alexandria database"}, "values": {"net_doping_per_cm3": [1e+18, 1e+19, 1e+20, 1e+21], "seebeck_coefficient_microvolt_per_K": {"300 K": [-224, -77, -21, null], "600 K": [-314, -139, -43, null], "900 K": [-370, -186, -64, null]}, "seebeck_coefficient_with_scattering_by_density_of_states_microvolt_per_K": {"300 K": [-175, -44, -4, null], "600 K": [-257, -89, -10, null], "900 K": [-309, -128, -18, null]}, "seebeck_coefficient_by_axis_microvolt_per_K": {"best conducting": {"300 K": [-224, -77, -21, null], "600 K": [-314, -139, -43, null], "900 K": [-370, -186, -64, null]}, "second": {"300 K": [-224, -77, -21, null], "600 K": [-314, -139, -43, null], "900 K": [-370, -186, -64, null]}, "third": {"300 K": [-224, -77, -21, null], "600 K": [-314, -138, -43, null], "900 K": [-370, -186, -64, null]}}, "conductivity_over_relaxation_time_1e18_per_ohm_m_s": {"300 K": [0.22, 2.0, 14, null], "600 K": [0.21, 1.9, 14, null], "900 K": [0.19, 1.8, 13, null]}, "conductivity_over_relaxation_time_by_axis_1e18_per_ohm_m_s": {"best conducting": {"300 K": [0.23, 2.0, 14, null], "600 K": [0.21, 1.9, 14, null], "900 K": [0.19, 1.8, 13, null]}, "second": {"300 K": [0.22, 2.0, 14, null], "600 K": [0.21, 1.9, 14, null], "900 K": [0.19, 1.8, 13, null]}, "third": {"300 K": [0.22, 2.0, 13, null], "600 K": [0.2, 1.9, 13, null], "900 K": [0.19, 1.8, 13, null]}}, "undoped_seebeck_coefficient_microvolt_per_K": {"900 K": -573}, "undoped_seebeck_coefficient_with_scattering_by_density_of_states_microvolt_per_K": {"900 K": -795}, "undoped_seebeck_coefficient_by_axis_microvolt_per_K": {"best conducting": {"900 K": -568}, "second": {"900 K": -585}, "third": {"900 K": -566}}, "undoped_conductivity_over_relaxation_time_1e18_per_ohm_m_s": {"900 K": 0.00069}, "undoped_conductivity_over_relaxation_time_by_axis_1e18_per_ohm_m_s": {"best conducting": {"900 K": 0.0007}, "second": {"900 K": 0.00069}, "third": {"900 K": 0.00068}}, "undoped_carriers_of_each_sign_per_cm3": {"900 K": 3100000000000000.0}, "fermi_level_above_the_conduction_band_bottom_eV": {"300 K": [0.01, 0.13, 0.5, null], "600 K": [-0.05, 0.11, 0.49, null], "900 K": [-0.14, 0.08, 0.48, null]}, "conductivity_mass_in_electron_masses": {"300 K": [0.13, 0.14, 0.21, null], "600 K": [0.14, 0.15, 0.21, null], "900 K": [0.15, 0.16, 0.21, null]}, "seebeck_mass_in_electron_masses": {"300 K": [0.12, 0.12, 0.15, null], "600 K": [0.12, 0.13, 0.15, null], "900 K": [0.13, 0.13, 0.16, null]}, "highest_power_factor_over_relaxation_time_1e10_W_per_m_K2_s": {"300 K": 1.4, "600 K": 3.7, "900 K": 6.6}, "doping_at_that_power_factor_per_cm3": {"300 K": 3e+18, "600 K": 1e+19, "900 K": 2e+19}, "seebeck_coefficient_at_that_power_factor_microvolt_per_K": {"300 K": -135, "600 K": -134, "900 K": -137}, "gap_of_these_bands_eV": 1.44}, "ground_state": {"method": "r²SCAN+rVV10", "program": "dft", "energy_above_hull_meV_per_atom": 7, "magnetic_order": "none"}, "notes_on_the_results": {"notes": ["The bands have a gap of 1.44 eV, against a gap of 1.55 eV without spin–orbit coupling.", "Within 0.3 eV of their bottom, the conduction bands have minima at Γ (one valley).", "The undoped values hang on the gap, and the coefficient above all on the assumption that electrons and holes have the same relaxation time. At 900 K they hold only for a perfect crystal, since a real one's defects can outnumber so few carriers. At 900 K the coefficient can be tens of μV/K off, since the sums count no state over 18 kT from the Fermi level. At 300 and 600 K the gap is too wide for the sums to give them.", "A null Seebeck coefficient at one doping is where the Fermi level would lie over 0.5 eV beyond the gap, which wasn't calculated."], "on_the_method": {"known_error": "In our only tests with gaps over 1 eV in r²SCAN, on three oxides and TiCoSb, whose gaps reach 2.2 eV, it fell short of all 14 measured coefficients, typically by a third."}}, "run_times": {"this_property": ["r²SCAN single point, 2 runs (12 atoms): 18 s (36 k-points) and 55 s (135 k-points) on 4 vCPUs (Intel Xeon 6975P-C).", "r²SCAN single point with band energies, 2 runs (12 atoms, 36 k-points): 36 s (bands at 11 k-points) and 59 s (bands at 64 k-points) on 4 vCPUs (Intel Xeon).", "r²SCAN+SOC single point with band energies, 4 runs (12 atoms, 36 k-points): from 30 s (bands at 14 k-points) to 84 s (bands at 111 k-points) on 16 vCPUs (AMD EPYC), summing to 3.8 min.", "BoltzTraP2, band interpolation and Boltzmann transport (12 atoms, 12 bands, 210 irreducible k-points): 14 s on 4 vCPUs (AMD EPYC).", "BoltzTraP2, band interpolation and search for valleys (12 atoms, 12 bands, 210 irreducible k-points): 10 s on 4 vCPUs (AMD EPYC).", "Together these used 73 vCPU-minutes."]}}